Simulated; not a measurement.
{"formula": "RhNpRuO6", "space_group": "P-31c", "property": "Bader charges", "method": {"name": "r²SCAN+U (U = 1 eV on Np), with Bader's analysis of the density", "program": "our DFT code", "known_error": "In our tests on over 100 crystals, our DFT code's and VASP's mean charges of an element differed by 0.01 e in the median, and by about 0.3 e at most, in perchlorates, where our DFT code's match a calculation with all the electrons."}, "notes": ["A Bader charge is not an oxidation state: in a salt it's usually smaller, and in an alloy it also counts how the atoms share the space.", "Our own script averages the atoms' charges, and gives any maximum of the density on a bond between two like atoms of a non-metal or metalloid to those atoms.", "The values leave out spin–orbit coupling.", "The remaining notes are on the crystal's structure and ground state.", "The ground state's moments on neptunium are the spins alone, without the orbital moments that spin–orbit coupling brings. The real moments on neptunium, and their order, may be quite different, or they may vanish.", "r²SCAN+U can choose the wrong magnetic order, or give one to a crystal that really has none."], "caution": "Some of these results are doubtful; see the notes after them.", "values": {"mean_charges_e": null}, "structure": {"cell": {"a": 5.138, "c": 8.995}, "sites": [["Rh", "2c", "1/3", "2/3", 0.25], ["Np", "2d", "2/3", "1/3", 0.25], ["Ru", "2b", 0, 0, 0], ["O", "12i", 0.009, 0.331, 0.1242]], "relaxed_in": "r²SCAN+U (U = 1 eV on Np)", "starting_structure": "a calculated one from the Alexandria database"}, "ground_state": {"method": "r²SCAN+U", "program": "our DFT code", "energy_above_hull_meV_per_atom": 148, "magnetic_order": "ferrimagnetic"}, "notes_on_the_results": {"notes": ["A run for this analysis departs from the ground state's: a moment differs by 1.26 μB. So one of the two isn't converged, or they are in different states. For that reason its figures, which follow, don't count as the crystal's values.", "Bader charges, in e, as each element's mean: Rh +1.36, Np +2.72, Ru +1.77 and O −0.97.", "The atoms' regions have mean volumes, in Å³, of: Rh 11.5, Np 14.0, Ru 11.4 and O 11.0.", "The remaining notes are on the crystal's structure and ground state.", "The crystal has moments on Ru, which has no U, and in our tests on such compounds so narrow a gap in r²SCAN+U was typically a seventh of HSE06's.", "The ground state leaves out spin–orbit coupling, which is strong on Ru, and can change or remove the moments, and with them the order and any gap."]}, "run_times": {"this_property": ["Our DFT code, r²SCAN+U single point with Bader charges (18 atoms, 600 k-points, spin-polarised): 77 s on 16 vCPUs (Intel Xeon)."]}}